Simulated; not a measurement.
{"formula": "YSbTe", "space_group": "Pnma", "property": "Mössbauer parameters", "of": {"nucleus": "121Sb"}, "method": {"name": "r²SCAN+rVV10", "program": "dft", "known_error": "In our tests its isomer shifts missed 16 measured ones by 0.5 mm/s on average, and its quadrupole couplings missed 83 measured ones of various elements, three of them Sb's, by 10% in the median."}, "notes": ["The parameters are for atoms at rest. Velocities are for the γ ray of 37.13 keV. The coupling is eQVzz, for the ground level's tabulated quadrupole moment Q of −543 mb (Stone, IAEA, INDC(NDS)-0833, 2021).", "The isomer shift is against InSb, from the density at the nucleus by a straight line that is fitted to the measured shifts of 16 sites. In our tests that line put InSb itself at +0.47 mm/s, and not at zero. How well it ranks similar crystals hasn't been tested.", "Spin–orbit coupling is left out, which can move the gradients at and beside Sb and Te. In our tests it moved some heavy elements' by next to nothing, and Bi's in Bi₂Se₃ by over half.", "The remaining notes are on the crystal's structure and ground state.", "Without spin–orbit coupling, a narrow gap in r²SCAN+rVV10 of a compound of Sb, Te, Hg or Tl can be too wide as well as too narrow."], "values": {"sites": {"Sb": {"isomer_shift_mm_per_s": -1.16, "quadrupole_coupling_mm_per_s": 16.85, "Vzz_1e21_V_per_m2": -38.4, "asymmetry": 0.16, "Vzz_axis": "at 88° to its shortest bond (to Sb)"}}}, "structure": {"cell": {"a": 7.82, "b": 4.211, "c": 10.244}, "sites": [["Y", "4c", 0.2237, 0.25, 0.1603], ["Sb", "4c", 0.1122, 0.25, 0.457], ["Te", "4c", 0.0782, 0.25, 0.8474]], "relaxed_in": "r²SCAN+rVV10", "starting_structure": "a calculated one from the Alexandria database"}, "ground_state": {"method": "r²SCAN+rVV10", "program": "dft", "energy_above_hull_meV_per_atom": 33, "magnetic_order": "none"}, "notes_on_the_results": {"notes": ["By Löwdin's projections, Sb's valence shell holds 1.66 s and 3.44 p electrons, of which the p orbital along the axis of Vzz holds 1.42 electrons, and the two across it 1.01 each on average. These counts move charge from anions to cations, so they compare only between sites with like neighbours, and to about 0.03 electron. In our tests such counts followed large changes of a gradient, but not always those of about 10%. In a few test crystals an s electron was worth about −19 mm/s of shift, and a p electron +1.", "The remaining notes are on the crystal's structure and ground state.", "The crystal lies 33 meV per atom above another structure of this formula, one built by analogy with a form of LaSbTe, in space group Pnma too but with its atoms arranged differently."]}, "run_times": {"this_property": ["r²SCAN+rVV10 single point with electric field gradients (12 atoms, 120 k-points): 27 s on 4 vCPUs (AMD EPYC).", "r²SCAN+rVV10 single point (12 atoms, 120 k-points): 28 s on 4 vCPUs (AMD EPYC).", "Together these used 3.7 vCPU-minutes."]}}